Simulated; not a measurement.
{"formula": "Mn3TeO8", "space_group": "C2/m", "property": "refractive index and optical absorption", "method": {"name": "r²SCAN+U+rVV10 by independent particles, moved to HSE06's gap, without excitons, local fields, phonons or spin–orbit coupling", "program": "dft", "known_error": "We have no test on magnets, and in our tests on 54 other crystals with direct gaps over 1.2 eV, it missed the refractive index measured below the gap by 3% on average."}, "notes": ["In a magnet one shift for all transitions is crude, and those within an ion's own shell, which colour many such crystals, are missing. Its magnetic order, with its orbitals, has less symmetry than the given structure, and so adds to any difference between polarisations. Domains, or warmth, would average that part out. If p, d or f levels of Te form a band edge, spin–orbit coupling mixes them, which can brighten a weak or forbidden transition, though not one that parity forbids, and can shrink the spread between polarisations.", "The onsets share the error of HSE06's gap. In our tests on 44 magnetic insulators of 3d metals, HSE06 missed the measured gap, mostly an edge of absorption, by 0.7 eV on average, and was usually too wide.", "The remaining notes are on the crystal's structure and ground state.", "In our tests on oxides, the gap in r²SCAN with a U missed measured ones by 0.5 eV on average, and was about as often too wide as too narrow.", "r²SCAN+U+rVV10 can choose the wrong magnetic order, or give one to a crystal that really has none."], "caution": "The crystal's structure or ground state is in some doubt; see the notes after the results.", "structure": {"cell": {"a": 9.353, "b": 5.828, "c": 4.683, "beta": 95.03}, "sites": [["Mn", "2a", 0, 0, 0], ["Mn", "4f", 0.25, 0.25, 0.5], ["Te", "2b", 0, 0.5, 0], ["O", "4i", 0.1522, 0, 0.3024], ["O", "4i", 0.3485, 0, 0.6943], ["O", "8j", 0.0906, 0.2498, 0.8194]], "relaxed_in": "r²SCAN+U+rVV10 (U = 1.7 eV on Mn)", "starting_structure": "a calculated one from the Materials Project"}, "values": {"refractive_index_at_long_wavelengths": 2.35, "electronic_permittivity": 5.52, "refractive_index_at_589_nm": 2.59, "refractive_index_at_589_nm_by_polarisation": {"at 33° from c": 2.45, "at 30° from a": 2.46, "at 29° from b": 2.83}, "birefringence_at_long_wavelengths": 0.289, "birefringence_at_589_nm": 0.384, "abbe_number": null, "onset_of_direct_absorption_at_1_per_μm_eV": 2.31, "onset_above_band_gap_eV": 0.14, "onset_of_direct_absorption_at_10_per_μm_eV": 2.85, "direct_absorption_at_589_nm_per_μm": 0, "efficiency_of_an_ideal_solar_cell_0.5_μm_thick_by_direct_absorption_percent": 15.0}, "ground_state": {"method": "r²SCAN+U+rVV10", "program": "dft", "energy_above_hull_meV_per_atom": 1, "magnetic_order": "antiferromagnetic", "kind_of_order_is_decided_in_this_method": false}, "notes_on_the_results": {"notes": ["Every transition is moved up by 1.11 eV, which makes the least direct gap 2.31 eV, as in HSE06. The band gap in HSE06 is 2.17 eV, and without phonons nothing is absorbed between the two.", "The transition across r²SCAN+U+rVV10's least direct gap is weak: its Kane energy 2|p|²/m is 0.39 eV, as a mean over polarisations. The first transition at that point whose mean Kane energy is 1 eV or more lies 2.96 eV higher.", "Some polarisation reaches 1 per μm at 2.31 eV, and at 2.55 eV all of them do, a spread of 0.25 eV. The first polarisation lies at 43° from b and the last at 40° from c, 88° apart.", "Up to 9 eV, the mean ε₂, smoothed by 0.1 eV, has a peak of 6.6 at 5.9 eV.", "The mean index rises by 0.1062 from 656 to 486 nm, for an Abbe number of 15.0, which doesn't count, since the crystal absorbs at or near those wavelengths.", "Sunlight (AM1.5G) offers 11.1 mA/cm² above the band gap of 2.17 eV, of which a film 500 nm thick on a mirror, with no reflection at its front, absorbs 8.7 by direct transitions. With only the radiative loss of a perfect absorber with that gap, a film's efficiency would be 15.0%.", "The remaining notes are on the crystal's structure and ground state.", "The crystal's relaxation moved far from the starting structure.", "The crystal's strongest bonds, judged by their lengths, formed layers before its relaxation, and now form a three-dimensional network.", "The magnetic order is undecided, since the lowest states are too close to rank with confidence.", "The gap depends on the order: in r²SCAN+U+rVV10 and on the same k-points, another state, with a net moment of 3.0 μB per formula unit, has a gap that is 0.10 eV narrower.", "In its magnetic order, a distortion strains the crystal by up to 0.3%, which is averaged out in the structure that is given."]}, "run_times": {"this_property": ["HSE06 single point with band energies (24 atoms, 36 k-points, bands at 7 k-points, spin-polarised): 88 s on 16 vCPUs (Intel Xeon).", "r²SCAN+U+rVV10 single point with independent-particle optics (24 atoms, 384 k-points, 96-point k-mesh for the optics, 200 bands, k·p interpolation between the k-points, spin-polarised): 4.9 min on 16 vCPUs (Intel Xeon).", "r²SCAN+U+rVV10 single point with independent-particle optics (24 atoms, 384 k-points, 1 k-point for the optics, 60 empty bands, spin-polarised): 71 s on 16 vCPUs (AMD EPYC).", "Together these used 2.0 vCPU-hours."]}}